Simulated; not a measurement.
{"formula": "Zr6CBr12", "space_group": "R-3", "property": "electric field gradients and quadrupole couplings", "method": {"name": "r²SCAN+rVV10", "program": "dft", "known_error": "In our tests on 74 crystals, 83 quadrupole couplings of various elements lay typically 10% from the measured ones, and within 25% four times in five, though small ones can be far off."}, "notes": ["The gradients are for atoms at rest. Vzz is the tensor's principal value of largest size. A coupling is the size of eQVzz/h, for the isotope's tabulated quadrupole moment Q (Stone, IAEA, INDC(NDS)-0833, 2021). A site's number counts its element's sites in the structure's order."], "caution": "The crystal's structure or ground state is in some doubt; see the notes after the results.", "structure": {"cell": {"a": 13.591, "c": 9.318}, "sites": [["Zr", "18f", 0.0423, 0.1503, 0.8609], ["C", "3a", 0, 0, 0], ["Br", "18f", 0.0199, 0.585, 0.665], ["Br", "18f", 0.0506, 0.1782, 0.3274]], "relaxed_in": "r²SCAN+rVV10", "starting_structure": "a guess, made by putting other elements into another crystal's structure, and relaxing or resizing it with learned potentials"}, "values": {"sites": {"Zr": {"Vzz_1e21_V_per_m2": 2.15, "asymmetry": 0.45, "isotope": "91Zr", "quadrupole_coupling_size_MHz": 9.16, "highest_NQR_line_MHz": 2.65}, "C": {"Vzz_1e21_V_per_m2": -0.016, "asymmetry": 0.0}, "Br1": {"Vzz_1e21_V_per_m2": -21.9, "asymmetry": 0.69, "Vzz_axis": "at 90° to its shortest bond (to Zr)", "isotope": "79Br", "quadrupole_coupling_size_MHz": 163, "highest_NQR_line_MHz": 88.0}, "Br2": {"Vzz_1e21_V_per_m2": -19.4, "asymmetry": 0.41, "Vzz_axis": "at 89° to its shortest bond (to Zr)", "isotope": "79Br", "quadrupole_coupling_size_MHz": 145, "highest_NQR_line_MHz": 74.5}}}, "ground_state": {"method": "r²SCAN+rVV10", "program": "dft", "energy_above_hull_meV_per_atom": 28, "magnetic_order": "none"}, "notes_on_the_results": {"notes": ["By Löwdin's projections, Br1's p orbital along the axis of Vzz holds 1.91 electrons, and the two across it 1.73 each on average; Br2's p orbital along the axis of Vzz holds 1.89 electrons, and the two across it 1.71 each on average. These counts move charge from anions to cations, so they compare only between sites with like neighbours, and to about 0.03 electron. In our tests an imbalance of under 0.2 electron followed the gradient poorly.", "The remaining notes are on the crystal's structure and ground state.", "At its size, the gap in r²SCAN+rVV10 is typically 20 to 40% too narrow, by our tests, and can be under half the real one."]}, "run_times": {"this_property": ["r²SCAN+rVV10 single point with electric field gradients (19 atoms, 100 k-points): 14 s on 16 vCPUs (Intel Xeon).", "r²SCAN+rVV10 single point (19 atoms, 100 k-points): 17 s on 16 vCPUs (Intel Xeon).", "Together these used 8.3 vCPU-minutes."]}}